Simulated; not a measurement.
{"formula": "C14H20FNOS", "space_group": "P2_1", "property": "Bader charges", "method": {"name": "r²SCAN+rVV10, with Bader's analysis of the density", "program": "our DFT code", "known_error": "In our tests on over 100 crystals, our DFT code's and VASP's mean charges of an element differed by 0.01 e in the median, and by about 0.3 e at most, in perchlorates, where our DFT code's match a calculation with all the electrons."}, "notes": ["Sites are numbered by element in the order of the structure's list, and are given only where an element's atoms differ by 0.05 e or more.", "A Bader charge is not an oxidation state: in a salt it's usually smaller, and in an alloy it also counts how the atoms share the space.", "Our own script averages the atoms' charges, and gives any maximum of the density on a bond between two like atoms of a non-metal or metalloid to those atoms.", "The remaining notes are on the crystal's structure and ground state.", "In a crystal of molecules, the gap in r²SCAN+rVV10 was typically 35 to 45% narrower than by G₀W₀ in our tests."], "structure": {"cell": {"a": 9.168, "b": 5.978, "c": 12.486, "beta": 104.47}, "sites": [["C", "2a", 0.0166, 0, 0.3088], ["C", "2a", 0.0319, 0.7848, 0.2701], ["C", "2a", 0.0935, 0.1469, 0.7647], ["C", "2a", 0.1267, 0.575, 0.688], ["C", "2a", 0.1174, 0.2883, 0.083], ["C", "2a", 0.1504, 0.1517, 0.3516], ["C", "2a", 0.1978, 0.156, 0.4787], ["C", "2a", 0.2328, 0.2266, 0.7592], ["C", "2a", 0.2528, 0.4395, 0.7221], ["C", "2a", 0.28, 0.21, 0.1087], ["C", "2a", 0.301, 0.9525, 0.5059], ["C", "2a", 0.2947, 0.9633, 0.0837], ["C", "2a", 0.372, 0.3536, 0.0483], ["C", "2a", 0.3916, 0.9635, 0.4186], ["H", "2a", 0.0481, 0.1805, 0.1208], ["H", "2a", 0.0842, -0.0198, 0.7962], ["H", "2a", 0.0705, 0.2845, -0.0066], ["H", "2a", 0.1109, 0.4604, 0.1107], ["H", "2a", 0.1019, 0.1522, 0.5158], ["H", "2a", 0.1423, 0.7232, 0.2674], ["H", "2a", 0.1403, 0.7421, 0.6579], ["H", "2a", 0.1238, 0.3209, 0.3195], ["H", "2a", 0.2268, 0.8588, 0.124], ["H", "2a", 0.2342, 0.7986, 0.4958], ["H", "2a", 0.2618, 0.3092, 0.5054], ["H", "2a", 0.2585, 0.9372, -0.0058], ["H", "2a", 0.364, 0.4975, 0.7198], ["H", "2a", 0.3219, 0.3429, 0.9595], ["H", "2a", 0.3726, 0.5284, 0.0731], ["H", "2a", 0.3737, 0.9565, 0.5896], ["H", "2a", 0.4118, 0.9074, 0.1113], ["H", "2a", 0.4233, 0.799, 0.394], ["H", "2a", 0.4935, 0.0643, 0.4484], ["H", "2a", 0.4885, 0.2955, 0.0646], ["O", "2a", 0.3406, 0.49, 0.2813], ["N", "2a", 0.2881, 0.0745, 0.3216], ["S", "2a", 0.3768, 0.2549, 0.2565], ["F", "2a", 0.354, 0.0918, 0.7924]], "relaxed_in": "r²SCAN+rVV10", "starting_structure": "a measured one from the Crystallography Open Database"}, "values": {"mean_charges_e": {"C": 0.06, "H": 0.04, "O": -1.34, "N": -1.23, "S": 1.69, "F": -0.7}, "charges_of_unlike_sites_e": {"C1": -0.03, "C2": -0.05, "C3": -0.02, "C4": -0.05, "C5": -0.03, "C6": 0.35, "C7": 0.01, "C8": 0.45, "C9": 0.0, "C10": -0.05, "C11": 0.0, "C12": -0.02, "C13": -0.03, "C14": 0.29, "H1": 0.02, "H2": 0.07, "H3": 0.02, "H4": 0.03, "H5": 0.02, "H6": 0.12, "H7": 0.05, "H8": 0.06, "H9": 0.04, "H10": 0.0, "H11": 0.01, "H12": 0.02, "H13": 0.09, "H14": 0.02, "H15": 0.04, "H16": 0.04, "H17": 0.02, "H18": 0.07, "H19": 0.01, "H20": 0.02}, "mean_basin_volumes_Å3": {"C": 9.4, "H": 6.7, "O": 17.9, "N": 10.7, "S": 14.0, "F": 16.2}}, "ground_state": {"method": "r²SCAN+rVV10", "program": "our DFT code", "energy_above_hull_meV_per_atom": 174, "magnetic_order": "none"}, "notes_on_the_results": {"notes": ["The basins leave out 2% of the cell, where the density is under 0.001 electrons per bohr³.", "The remaining notes are on the crystal's structure and ground state.", "Its volume ends 6% smaller than in the measured structure from which it began. The calculation leaves out thermal and zero-point expansion."]}, "run_times": {"this_property": ["Our DFT code, r²SCAN+rVV10 single point with Bader charges (76 atoms, 72 k-points): 59 s on 16 vCPUs (Intel Xeon)."]}}